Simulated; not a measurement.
{"formula": "Au3SnSb2", "space_group": "I4/mmm", "property": "surface energy and work function", "of": {"face": "(1 0 1)", "terminations": ["half a plane of Sb, with Au at 0.62 Å beneath it as cut", "half a plane of Sb, with Au at 0.68 Å beneath it as cut"]}, "method": {"name": "r²SCAN on a slab", "program": "dft", "known_error": "In our r²SCAN tests, work functions were 0.2 eV too low on average and up to 0.7 (37 faces of 16 crystals), and five elements' mean surface energies within 21% of measurement; compounds' are untested."}, "notes": ["The surface stress is rough: in our test on one face of a metal, it went from 0.8 to 1.9 N/m with the mesh and the thickness.", "The cut leaves half of one plane on each side, and a face that ends in a whole plane can have very different values.", "The cut breaks 14.0 Au–Sb (2.74 to 3.01 Å) and 5.6 Au–Sn (2.84 Å) bonds per nm², for the two new faces together.", "The slab's two sides differ, so its energy and stress are their means, and any pair of numbers is in the order of the terminations.", "The slab is bare and stoichiometric. A learned potential (PET-OMat) chose its cut and starting positions, from which r²SCAN relaxed it, with its middle held. A reconstruction may have been missed, and no other thickness was tried.", "The values leave out spin–orbit coupling."], "values": {"mean_surface_energy_J_per_m2": 0.68, "work_function_eV": [4.69, 4.54], "mean_tensile_surface_stress_averaged_over_directions_N_per_m": 0.2, "outer_atoms_move_out_from_slab_middle_A": [{"Sb": -0.12}, {"Sb": -0.17}]}, "structure": {"cell": {"a": 4.01, "c": 17.399}, "sites": [["Au", "2a", 0, 0, 0], ["Au", "4e", 0, 0, 0.3307], ["Sn", "2b", 0, 0, 0.5], ["Sb", "4e", 0, 0, 0.1577]], "relaxed_in": "r²SCAN", "starting_structure": "a calculated one from the Alexandria database", "slab": {"atoms": 48, "thickness_A": 15.6, "surface_cell": {"a": 8.02, "b": 9.15, "gamma": 102.7}}}, "ground_state": {"method": "r²SCAN", "program": "dft", "energy_above_hull_meV_per_atom": 18, "magnetic_order": "none"}, "notes_on_the_results": {"notes": ["Another cut of this face gives 0.69 J/m², as the mean of its two sides.", "Another cut of this face gives 0.67 J/m²."]}, "run_times": {"this_property": ["The learned potential PET-OMat, first guess at the structure, which DFT may not use (6 atoms): 12 s on 4 vCPUs (AMD EPYC).", "The learned potential PET-OMat, screening and relaxations of candidate slabs, 3 runs (at most 112 atoms): from 22 s (1 face) to 4.9 min (13 faces) on 16 vCPUs, summing to 6.2 min.", "r²SCAN relaxation in a fixed cell (12 atoms, 81 k-points, cell with vacuum, 4 steps): 28 s on 4 vCPUs (Intel Xeon 6975P-C).", "r²SCAN relaxation in a fixed cell, 4 runs (cell with vacuum): from 23 s (30 atoms, 28 k-points, 5 steps) to 4.2 min (48 atoms, 20 k-points, 6 steps) on 16 vCPUs, summing to 6.8 min.", "r²SCAN single point, 4 runs: from 38 s (12 atoms, 196 k-points, cell with vacuum) to 1.9 min (6 atoms, 1,568 k-points) on 4 vCPUs, summing to 4.7 min.", "r²SCAN single point, 6 runs: from 27 s (12 atoms, 714 k-points) to 2.9 min (48 atoms, 42 k-points, cell with vacuum) on 16 vCPUs, summing to 10 min.", "Together these used 6.5 vCPU-hours.", "These runs were for 5 cuts of its faces together."]}}